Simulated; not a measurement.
{"formula": "Mg3Zr", "space_group": "Pm-3m", "property": "altermagnetism and spin splitting", "method": {"name": "r²SCAN", "program": "dft", "known_error": "Its classing of a given order agreed with a second analysis for all 137 antiferromagnets in our tests, so it is as sure as the calculated order and structure."}, "notes": ["In the calculated order, spins are opposed in all of the Zr–Zr pairs at 4.46 Å and in none at 6.30 Å. The real crystal's pattern can be another.", "The remaining notes are on the crystal's structure and ground state.", "r²SCAN can give a metal moments that are too large, or that the real one lacks, and can choose the wrong order."], "caution": "The crystal's structure or ground state is in some doubt; see the notes after the results.", "structure": {"cell": {"a": 4.456}, "sites": [["Mg", "3c", 0, 0.5, 0.5], ["Zr", "1a", 0, 0, 0]], "relaxed_in": "r²SCAN", "starting_structure": "a calculated one from the Materials Project"}, "values": {"is_altermagnet": false, "largest_spin_moment_within_a_sphere_μB": 0.91}, "ground_state": {"method": "r²SCAN", "program": "dft", "energy_above_hull_meV_per_atom": 37, "magnetic_order": "antiferromagnetic"}, "notes_on_the_results": {"notes": ["It isn't an altermagnet, since a translation takes one spin's atoms to the other's, which makes the two spins' bands the same at every k-point. None of the orders that were searched is one.", "The remaining notes are on the crystal's structure and ground state.", "Another structure of this formula, one from Alexandria in space group P4/nmm, lies 24 meV per atom below the crystal."]}}